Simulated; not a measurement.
{"formula": "RbCeZn2Br8", "space_group": "R-3", "property": "electric field gradients and quadrupole couplings", "method": {"name": "r²SCAN+U (U = 1 eV on Ce)", "program": "dft", "known_error": "In our tests on 74 crystals, none a known magnet or with a U, 83 quadrupole couplings lay typically 10% from the measured ones, but small ones can be far off, and in four salts with nearly degenerate d orbitals Fe's Mössbauer splittings were mostly 1.6 to 3 times too large."}, "notes": ["The gradients are for atoms at rest. Vzz is the tensor's principal value of largest size. A coupling is the size of eQVzz/h, for the isotope's tabulated quadrupole moment Q (Stone, IAEA, INDC(NDS)-0833, 2021). A site's number counts its element's sites in the structure's order.", "Spin–orbit coupling is left out, which can move the gradients at and beside Ce. In our tests it moved some heavy elements' by next to nothing, and Bi's in Bi₂Se₃ by over half.", "The gradients are those of the magnetic state, whose order, uneven filling of the orbitals or slight distortion can give a site a gradient or an asymmetry that the structure's symmetry forbids. Where it makes a site's atoms differ, the largest is given. An NQR line leaves out the hyperfine field of that order, which would split it.", "The remaining notes are on the crystal's structure and ground state.", "In our tests on UO₂, CeO₂ and CeF₃, the gap in r²SCAN+U was about 1 to 3 eV too narrow (against the measured gaps in Chen and Kaltsoyannis, J. Phys. Chem. C 126, 11426, 2022; Lukens et al., Chemical Science, 2023; and Itoh et al., Journal of Luminescence, 2009).", "r²SCAN+U can choose the wrong magnetic order, or give one to a crystal that really has none."], "caution": "The crystal's structure or ground state is in some doubt; see the notes after the results.", "values": {"sites": {"Rb": {"Vzz_1e21_V_per_m2": 1.52, "asymmetry": 0.0, "isotope": "87Rb", "quadrupole_coupling_size_MHz": 4.92, "highest_NQR_line_MHz": 2.46}, "Ce": {"Vzz_1e21_V_per_m2": null}, "Zn": {"Vzz_1e21_V_per_m2": -4.31, "asymmetry": 0.0, "isotope": "67Zn", "quadrupole_coupling_size_MHz": 12.7, "highest_NQR_line_MHz": 3.82}, "Br1": {"Vzz_1e21_V_per_m2": 29.3, "asymmetry": 0.0, "Vzz_axis": "along c (towards a neighbouring Zn)", "isotope": "79Br", "quadrupole_coupling_size_MHz": 219, "highest_NQR_line_MHz": 109}, "Br2": {"Vzz_1e21_V_per_m2": 20.5, "asymmetry": 0.55, "Vzz_axis": "towards a neighbouring Zn", "isotope": "79Br", "quadrupole_coupling_size_MHz": 153, "highest_NQR_line_MHz": 80.1}}}, "structure": {"cell": {"a": 6.86, "c": 29.91}, "sites": [["Rb", "3a", 0, 0, 0], ["Ce", "3b", 0, 0, 0.5], ["Zn", "6c", 0, 0, 0.2537], ["Br", "6c", 0, 0, 0.3314], ["Br", "18f", 0.0094, 0.3256, 0.8908]], "relaxed_in": "r²SCAN+U (U = 1 eV on Ce)", "starting_structure": "a calculated one from the Alexandria database"}, "ground_state": {"method": "r²SCAN+U", "program": "dft", "energy_above_hull_meV_per_atom": 46, "magnetic_order": "ferromagnetic", "kind_of_order_is_decided_in_this_method": false}, "notes_on_the_results": {"notes": ["In 10²¹ V/m², Vzz comes out as −1.58 (asymmetry 0.00) at Ce. That isn't given as a value, since the f shell may be partly filled, and this calculation can't be relied on for which of its orbitals are filled.", "By Löwdin's projections, Br1's p orbital along the axis of Vzz holds 1.74 electrons, and the two across it 1.96 each on average; Br2's p orbital along the axis of Vzz holds 1.75 electrons, and the two across it 1.89 each on average. These counts move charge from anions to cations, so they compare only between sites with like neighbours, and to about 0.03 electron. In our tests such counts followed large changes of a gradient, but not always those of about 10%.", "The remaining notes are on the crystal's structure and ground state.", "The magnetic order is undecided, since the lowest states are too close to rank with confidence.", "The electrons with a U may settle in several states, and this is the lowest that a search found in this cell."]}, "run_times": {"this_property": ["r²SCAN+U single point with electric field gradients (12 atoms, 128 k-points, spin-polarised): 37 s on 16 vCPUs (Intel Xeon).", "r²SCAN+U single point (12 atoms, 128 k-points, spin-polarised): 42 s on 16 vCPUs (Intel Xeon).", "Together these used 21 vCPU-minutes."]}}